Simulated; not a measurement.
{"formula": "HgCrF5", "space_group": "C2/c", "property": "orbital make-up of the electronic states", "method": {"name": "r²SCAN+U (U = 1 eV on Cr), with Löwdin's projections of the states", "program": "our DFT code", "known_error": "In our tests on eleven compounds of Cr to Ni, VASP's U, which acts on other orbitals than our DFT code's, gave the d states 1 to 9 points more of the valence edge, in one made the lowest empty state another band's, and moved the d states' centre up by up to 0.4 eV and the anion's p down by up to 0.6 in the five where those were compared, while another choice of orbitals often changes a share by 10 to 60% of itself."}, "notes": ["Our DFT code projects the states on free atoms' orbitals, made orthogonal by Löwdin's method, and our own script averages over energy, so counts and shares are approximate.", "A shell's centre is the mean energy of the middle 80% of its filled states, over all its element's atoms, and its marks are the means around their 10% and 90% points. Its count includes its share of the bonds, so a formally empty shell has one too.", "What a shell has below the lowest energy that is counted, as in the 2s bands of N, O and F, is left out, so its count can be short.", "Energies are from the valence-band top, and states are counted down to −12 eV, or −17 for Hg 5d. A shell may have gaps between its marks, so its centre is a mean and needn't be a level. Weight in a distant band can pull a mark far out, and the centre too.", "The U lowers the filled states of the shell that it acts on and raises the empty ones, so these figures depend on its size.", "The shares of the highest filled and the lowest empty state are means over any states that are degenerate with them. Those within 0.3 eV can differ, since a flatter band nearby can outweigh that state.", "These states are calculated without spin–orbit coupling, which would split Hg 5d.", "The remaining notes are on the crystal's structure and ground state.", "In our tests on five chlorides and bromides, the gap in r²SCAN with a U was up to 1.5 eV too narrow. We have tested no fluoride, whose gap may be several eV too narrow.", "r²SCAN+U can choose the wrong magnetic order, or give one to a crystal that really has none."], "caution": "Some of these results are doubtful; see the notes after them.", "structure": {"cell": {"a": 8.637, "b": 6.503, "c": 7.605, "beta": 113}, "sites": [["Hg", "4e", 0, 0.468, 0.25], ["Cr", "4a", 0, 0, 0], ["F", "4e", 0, 0.0547, 0.25], ["F", "8f", 0.0517, 0.2847, 0.9939], ["F", "8f", 0.2297, 0.0743, 0.6153]], "relaxed_in": "r²SCAN+U (U = 1 eV on Cr)", "starting_structure": "a calculated one, made by putting other elements into a structure from the Materials Project or the Crystallography Open Database and relaxing it with the learned potential PET-OMat"}, "values": {"filled_shells": {"Hg 5d": {"electrons_per_atom": 9.9, "centre_eV": -4.53, "lower_mark_eV": -6.1, "upper_mark_eV": -2.0}, "Cr 3d": {"electrons_per_atom": 3.8, "centre_eV": -2.04, "lower_mark_eV": -5.6, "upper_mark_eV": -0.1}, "F 2p": {"electrons_per_atom": 5.7, "centre_eV": -3.6, "lower_mark_eV": -5.8, "upper_mark_eV": -1.9}}, "shares_within_0.3_eV_of_the_valence_band_top_percent": {"Cr 3d": 64, "F 2p": 31, "Hg 5d": 1, "the rest": 4}, "shares_within_0.3_eV_of_the_conduction_band_bottom_percent": {"Cr 3d": 18, "F 2p": 10, "Hg 5d": 1, "the rest": 71}, "shares_of_the_highest_filled_state_percent": {"Cr 3d": 62, "F 2p": 32, "Hg 5d": 2, "the rest": 4}, "shares_of_the_lowest_empty_state_percent": {"Cr 3d": 13, "F 2p": 9, "Hg 5d": 1, "the rest": 77}}, "ground_state": {"method": "r²SCAN+U", "program": "our DFT code", "energy_above_hull_meV_per_atom": 32, "magnetic_order": "antiferromagnetic"}, "notes_on_the_results": {"notes": ["The rest of the states lies in shells that aren't named, such as most elements' outer s, or in no orbital, as between the atoms. At the conduction-band bottom it is so large that the named shells are a poor description. Most metals' empty p shells aren't projected on, so their neighbours' counts and shares take in part of that weight."]}, "run_times": {"this_property": ["Our DFT code, r²SCAN+U single point with density of states (14 atoms, 100 k-points, 968-point k-mesh for the density of states, spin-polarised): 1.8 min on 16 vCPUs (Intel Xeon)."]}}